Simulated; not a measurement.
{"formula": "C17H14Cl2N2O2", "space_group": "P-1", "property": "orbital make-up of the electronic states", "method": {"name": "r²SCAN+rVV10, with Löwdin's projections of the states", "program": "our DFT code", "known_error": "In our tests on 61 crystals, our DFT code and VASP agreed within 0.05 eV on a centre and 1 point on a share nine times in ten, but another choice of orbitals often changes a share by 10 to 60% of itself, and typically moves a centre by 0.1 eV, or by 0.3 for an early metal's d and 0.7 for a metal's p."}, "notes": ["Our DFT code projects the states on free atoms' orbitals, made orthogonal by Löwdin's method, and our own script averages over energy, so counts and shares are approximate.", "A shell's centre is the mean energy of the middle 80% of its filled states, over all its element's atoms, and its marks are the means around their 10% and 90% points. Its count includes its share of the bonds, so a formally empty shell has one too.", "Energies are from the valence-band top, and states are counted down to −12 eV. A shell may have gaps between its marks, so its centre is a mean and needn't be a level. Weight in a distant band can pull a mark far out, and the centre too.", "The shares of the highest filled and the lowest empty state are means over any states that are degenerate with them. Those within 0.3 eV can differ, since a flatter band nearby can outweigh that state.", "The rest of the states lies in shells that aren't named, such as most elements' outer s, or in no orbital, as between the atoms."], "caution": "Some of these results are doubtful; see the notes after them.", "structure": {"cell": {"a": 6.928, "b": 8.071, "c": 13.744, "alpha": 87.82, "beta": 80.59, "gamma": 73.38}, "sites": [["C", "2i", 0.0306, 0.1494, 0.1504], ["C", "2i", 0.0725, 0.2663, 0.0806], ["C", "2i", 0.0832, 0.8431, 0.2014], ["C", "2i", 0.1154, 0.9704, 0.1324], ["C", "2i", 0.1753, 0.6721, 0.1781], ["C", "2i", 0.1951, 0.2108, 0.9893], ["C", "2i", 0.2284, 0.4751, 0.6892], ["C", "2i", 0.2414, 0.9115, 0.0407], ["C", "2i", 0.2446, 0.1726, 0.4713], ["C", "2i", 0.2755, 0.0361, 0.9687], ["C", "2i", 0.2906, -0.0062, 0.4546], ["C", "2i", 0.301, 0.2767, 0.3976], ["C", "2i", 0.301, 0.6278, 0.0859], ["C", "2i", 0.3893, 0.921, 0.3654], ["C", "2i", 0.4068, 0.2116, 0.3018], ["C", "2i", 0.4482, 0.0269, 0.2884], ["C", "2i", 0.4478, 0.0543, 0.8016], ["H", "2i", -0.0115, 0.8838, 0.2724], ["H", "2i", 0.0051, 0.4034, 0.0955], ["H", "2i", 0.0694, 0.8071, 0.7806], ["H", "2i", 0.0875, 0.5826, 0.6945], ["H", "2i", 0.1598, 0.57, 0.2293], ["H", "2i", 0.1644, 0.2282, 0.5421], ["H", "2i", 0.1875, 0.356, 0.6803], ["H", "2i", 0.2226, 0.3057, 0.9348], ["H", "2i", 0.332, 0.4927, 0.6231], ["H", "2i", 0.379, 0.4925, 0.0681], ["H", "2i", 0.4049, 0.539, 0.77], ["H", "2i", 0.4223, 0.7835, 0.352], ["H", "2i", 0.4147, 0.1942, 0.8078], ["H", "2i", 0.4272, 0.8357, 0.8694], ["O", "2i", 0.3199, 0.4595, 0.7752], ["O", "2i", 0.4608, 0.3075, 0.234], ["N", "2i", 0.333, 0.7421, 0.0188], ["N", "2i", 0.3886, 0.9684, 0.8786], ["Cl", "2i", 0.2179, 0.8671, 0.5506], ["Cl", "2i", 0.2505, 0.4956, 0.4206]], "relaxed_in": "r²SCAN+rVV10", "starting_structure": "a measured one from the Crystallography Open Database"}, "values": {"filled_shells": {"C 2p": {"electrons_per_atom": 2.7, "centre_eV": -5.71, "lower_mark_eV": -9.9, "upper_mark_eV": -1.8}, "H 1s": {"electrons_per_atom": 0.6, "centre_eV": -6.4, "lower_mark_eV": -9.9, "upper_mark_eV": -3.4}, "O 2p": {"electrons_per_atom": 4.6, "centre_eV": -3.95, "lower_mark_eV": -7.8, "upper_mark_eV": -1.3}, "N 2p": {"electrons_per_atom": 3.4, "centre_eV": -5.56, "lower_mark_eV": -10.6, "upper_mark_eV": -1.5}, "Cl 3p": {"electrons_per_atom": 5.1, "centre_eV": -4.0, "lower_mark_eV": -7.2, "upper_mark_eV": -2.3}}, "shares_within_0.3_eV_of_the_valence_band_top_percent": {"C 2p": 61, "O 2p": 15, "Cl 3p": 14, "N 2p": 8, "the rest": 2}, "shares_within_0.3_eV_of_the_conduction_band_bottom_percent": {"C 2p": 81, "N 2p": 9, "O 2p": 6, "Cl 3p": 1, "the rest": 3}, "shares_of_the_highest_filled_state_percent": {"C 2p": 62, "O 2p": 14, "Cl 3p": 14, "N 2p": 9, "the rest": 1}, "shares_of_the_lowest_empty_state_percent": {"C 2p": 81, "N 2p": 9, "O 2p": 6, "Cl 3p": 1, "the rest": 3}}, "ground_state": {"method": "r²SCAN+rVV10", "program": "our DFT code", "energy_above_hull_meV_per_atom": 284, "magnetic_order": "none"}, "notes_on_the_results": {"notes": ["What a shell has below the lowest energy that is counted, as in the 2s bands of N, O and F, is left out, so its count can be short. That limit may run through a band here, so the marks and centres of N 2p may depend on it.", "The remaining notes are on the crystal's structure and ground state.", "In our tests on crystals of molecules, so narrow a gap in r²SCAN+rVV10 was typically 25 to 40% narrower than HSE06's, which may itself be too narrow."]}, "run_times": {"this_property": ["Our DFT code, r²SCAN+rVV10 single point with density of states (74 atoms, 48 k-points, 252-point k-mesh for the density of states): 5.2 min on 16 vCPUs (AMD EPYC)."]}}